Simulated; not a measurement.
{"material": "amorphous SiO₂/largely crystalline HfO₂ with an oxide layer of 75% Ge and 25% Zr", "family": "dipole layers between amorphous silica and largely crystalline hafnia", "design": {"dopant": "Zr", "codopant": "Ge", "share": 75}, "added_cations_1e14_per_cm2": {"Ge": 5.44, "Zr": 1.81}, "method": "Learned potentials made this structure. NEP89 quenched the two films, and PET-MAD relaxed them, and then, with every mass set to 25 u, melted the middle of the stack at 5000 K, held it at 3200 K for 4.5 ps, cooled it to 1400 K in 9 ps and then to 100 K, and relaxed it. r²SCAN at 500 eV (PAW, Γ point, dipole correction) then relaxed it for up to 12 steps, towards 0.12 eV/Å. Atoms tagged 0 stayed where the potentials put them, and those tagged 2 moved as one body. The undoped stacks' and crystalline oxides' values were calculated beforehand in the DFT code, with the same PAW files. A threshold shift is the vacuum step of a blank, which is the same stack with a layer of HfO₂, less this stack's.", "check_against_measurements": "This method missed its check: for six elements, differences between mean shifts were 0.32 V off, where 0.25 was allowed and predicting no change gives 0.44. That supports a large change's direction, and not its size. The other quantities are unchecked. No measured shift was compared for Ge. No measured shift was compared for Zr.", "limits": "There is no silicon channel, gate metal or fixed charge, and the layer was put at the interface by hand. The potentials have no explicit long-range electrostatics. PET-MAD's energies favour large dipoles more than r²SCAN's do, so it probably exaggerates differences between layers. The slab's free faces can set its gap. The melt's height is fixed by an assumed volume for each oxide, which the added thickness mostly repeats.", "note": "This is one small glass. Its step scatters from glass to glass by 0.6 to 1.2 V, depending on the layer, so only the mean of many is a prediction. A state's shares are as the DFT code divides it among the atoms, and another division would give other shares.", "zero_of_the_shifts": "The blank only adds HfO₂ to HfO₂, which should shift nothing, yet its vacuum step lies 0.26 ± 0.05 V from that of the stack with no layer, for an unknown cause. So the zero of these shifts is unsure by about that much, and those from the blank were mostly more negative than the measured ones. This layer's mean shift is negative from the blank and positive from the stack with no layer, so the calculation doesn't show which way it moves a threshold.", "threshold_shift_of_all_cells_V": {"mean": -0.076, "standard_error": 0.07, "cells": 124, "mean_from_the_stack_with_no_layer": 0.179}, "r2SCAN": {"vacuum_step_hafnia_less_silica_eV": -0.709, "slab_gap_eV": 3.581, "highest_filled_state_shares": {"Si": 0.0, "O": 0.95, "Hf": 0.05, "Zr": 0.0, "Ge": 0.0}, "lowest_empty_state_shares": {"Si": 0.04, "O": 0.58, "Hf": 0.03, "Zr": 0.03, "Ge": 0.32}, "threshold_shift_V": -0.558, "largest_force_left_eV_per_angstrom": 0.117, "dopants": {"Ge": {"effective_coordination_number": 4.25, "oxygen_bond_angstrom": 1.786, "share_of_its_oxygens_on_Si": 0.33, "share_of_its_oxygens_on_Hf": 0.48}, "Zr": {"effective_coordination_number": 5.08, "oxygen_bond_angstrom": 2.067, "share_of_its_oxygens_on_Si": 0.22, "share_of_its_oxygens_on_Hf": 0.56}}, "Si_O_Si_bridges": 43, "oxygens_on_one_Si": 10, "O_O_bonds": 0}, "structure_from_the_learned_potentials": {"cell_angstrom": [10.5, 10.5, 29.0], "elements": "Si O Si O O O O O O Si O O Si O O O Si O O O Si O O O Si O O O O O Si O Si Si Si Si Si Si O O O O O Si Si O O O Si O O Si O Si Si O O Si O Si O O O O Si O O O O O Si O O O O Hf O O O O Hf O O Hf O Hf Hf O O O O O Hf O Hf O Hf O Hf Hf Hf O Hf O Hf O Hf O Hf O O Hf O O Hf O Hf O O O O O O Hf Hf Hf Hf O O O O Hf O O O O O O O O O Hf O O O O Zr O O Ge O Zr O O O Ge O O O O O Ge O Ge Ge O O Ge", "tags": "110101100111101110000000111110101111000111001001001010011001101110010001122221121222121211112112111212122211222112112211121112211222222211112212111111111111111111111111", "positions_angstrom": [[7.555, 5.262, 10.8], [0.55, 3.232, 12.035], [9.562, 9.841, 6.43], [7.86, 2.854, 13.519], [8.583, 8.67, 5.822], [9.16, 4.926, 11.06], [9.342, 1.748, 18.034], [3.155, 3.699, 7.985], [9.185, 4.072, 5.725], [2.765, 6.371, 10.929], [1.07, 9.715, 9.597], [10.416, 0.852, 11.105], [7.727, 8.316, 9.669], [2.905, 9.26, 7.717], [3.626, 9.97, 10.107], [6.792, 3.959, 10.12], [2.534, 9.117, 9.311], [1.441, 1.63, 7.42], [7.373, 2.01, 5.904], [2.531, 6.176, 7.435], [7.741, 3.559, 6.356], [5.068, 5.57, 7.714], [2.299, 7.861, 5.494], [6.284, 1.317, 8.176], [1.068, 2.022, 11.079], [1.258, 2.798, 9.677], [9.188, 8.946, 10.125], [4.019, 6.746, 11.949], [4.446, 5.035, 16.25], [8.574, 0.166, 7.446], [6.74, 0.455, 11.048], [7.752, 3.458, 8.011], [3.81, 0.428, 11.39], [7.037, 2.581, 9.164], [5.34, 6.258, 12.8], [3.79, 4.448, 14.854], [7.122, 0.737, 6.919], [2.515, 6.272, 5.817], [0.587, 4.054, 7.44], [2.526, 1.432, 11.517], [7.664, 1.543, 10.252], [3.434, 5.336, 9.874], [2.121, 0.061, 5.516], [1.067, 1.28, 5.851], [7.429, 1.33, 13.951], [4.037, 5.784, 5.34], [10.129, 0.573, 5.517], [0.495, 9.036, 12.176], [3.575, 5.255, 8.269], [0.416, 9.106, 6.941], [6.618, 5.555, 12.112], [7.108, 8.424, 6.52], [8.71, 8.718, 13.436], [5.492, 5.781, 6.154], [1.964, 9.177, 6.391], [6.744, 9.447, 10.38], [5.251, 1.138, 11.068], [1.657, 3.068, 8.157], [7.347, 8.009, 8.08], [0.039, 4.781, 11.963], [7.579, 6.773, 10.171], [6.373, 9.893, 6.361], [2.458, 7.65, 10.001], [1.345, 5.744, 11.556], [10.469, 9.737, 10.771], [0.985, 2.749, 5.142], [1.237, 5.369, 5.269], [4.724, 5.135, 13.752], [6.233, 7.219, 5.888], [6.572, 4.59, 5.828], [0.334, 4.105, 5.839], [7.256, 0.408, 12.603], [7.991, 9.611, 19.591], [2.294, 8.13, 22.037], [0.53, 3.197, 23.852], [4.042, 7.016, 22.324], [5.788, 5.61, 21.838], [0.563, 6.649, 20.205], [2.761, 3.184, 19.542], [7.547, 0.39, 23.789], [5.977, 0.077, 19.729], [4.038, 3.201, 23.851], [0.537, 0.388, 23.795], [4.036, 1.765, 22.326], [1.884, 3.568, 16.986], [0.542, 7.014, 22.331], [9.17, 5.81, 19.513], [7.534, 3.199, 23.848], [7.737, 5.012, 15.258], [0.407, 7.545, 14.836], [0.71, 1.47, 20.121], [10.288, 4.187, 19.61], [9.285, 4.349, 23.425], [6.012, 7.57, 13.659], [5.664, 6.795, 19.479], [2.281, 0.353, 21.841], [7.551, 2.413, 18.322], [8.497, 7.582, 15.94], [6.554, 5.064, 16.867], [2.284, 4.348, 23.426], [2.473, 1.14, 19.078], [5.786, 2.881, 22.031], [9.764, 0.065, 19.554], [4.035, 5.64, 23.792], [0.532, 1.763, 22.323], [4.049, 8.448, 23.852], [7.584, 8.79, 17.687], [0.669, 9.274, 19.76], [5.787, 4.35, 23.42], [7.542, 8.449, 23.85], [5.793, 8.133, 22.029], [10.054, 0.908, 16.292], [5.284, 4.962, 18.704], [9.285, 5.609, 21.845], [2.026, 7.894, 19.253], [10.15, 3.123, 15.336], [9.295, 9.601, 23.421], [9.296, 8.131, 22.037], [5.76, 8.77, 18.905], [2.439, 5.721, 18.684], [5.97, 1.138, 14.682], [0.547, 8.446, 23.858], [7.516, 6.749, 20.233], [3.578, 4.118, 17.946], [1.562, 4.67, 20.115], [7.538, 1.765, 22.319], [5.795, 9.598, 23.421], [9.278, 7.294, 18.134], [4.198, 0.999, 20.101], [5.79, 0.356, 21.838], [7.533, 5.642, 23.798], [7.542, 7.016, 22.325], [4.039, 0.39, 23.794], [2.284, 2.877, 22.04], [9.291, 0.356, 21.834], [2.279, 5.605, 21.842], [2.96, 9.566, 18.396], [4.064, 2.139, 17.651], [3.853, 7.292, 20.205], [6.55, 6.93, 17.566], [0.536, 5.638, 23.802], [2.294, 9.599, 23.426], [7.349, 1.721, 20.156], [9.284, 2.883, 22.032], [9.382, 9.84, 17.348], [4.003, 2.859, 14.916], [2.317, 9.559, 16.432], [3.426, 8.448, 15.185], [6.324, 2.962, 16.687], [8.847, 4.01, 14.39], [7.918, 4.49, 18.293], [4.822, 9.57, 14.479], [1.263, 7.931, 17.295], [8.584, 0.821, 14.943], [10.414, 5.495, 16.542], [10.245, 7.238, 16.53], [6.596, 9.144, 15.636], [9.94, 5.058, 13.476], [6.601, 0.616, 17.868], [0.648, 10.15, 14.948], [1.389, 0.788, 17.257], [7.547, 8.112, 14.57], [2.208, 4.829, 14.628], [4.926, 1.855, 16.079], [10.456, 8.9, 13.845], [4.023, 10.102, 12.755], [3.995, 0.284, 15.888], [0.962, 4.332, 15.795]]}, "structure_after_r2SCAN": {"cell_angstrom": [10.5, 10.5, 29.0], "elements": "Si O Si O O O O O O Si O O Si O O O Si O O O Si O O O Si O O O O O Si O Si Si Si Si Si Si O O O O O Si Si O O O Si O O Si O Si Si O O Si O Si O O O O Si O O O O O Si O O O O Hf O O O O Hf O O Hf O Hf Hf O O O O O Hf O Hf O Hf O Hf Hf Hf O Hf O Hf O Hf O Hf O O Hf O O Hf O Hf O O O O O O Hf Hf Hf Hf O O O O Hf O O O O O O O O O Hf O O O O Zr O O Ge O Zr O O O Ge O O O O O Ge O Ge Ge O O Ge", "tags": "110101100111101110000000111110101111000111001001001010011001101110010001122221121222121211112112111212122211222112112211121112211222222211112212111111111111111111111111", "positions_angstrom": [[7.417, 5.23, 10.748], [0.427, 3.18, 11.993], [9.562, 9.841, 6.43], [7.571, 2.718, 13.419], [8.583, 8.67, 5.822], [9.009, 4.853, 10.994], [8.884, 1.574, 17.903], [3.155, 3.699, 7.985], [9.185, 4.072, 5.725], [2.591, 6.328, 10.888], [0.992, 9.692, 9.555], [10.343, 0.83, 11.038], [7.656, 8.298, 9.665], [2.905, 9.26, 7.717], [3.544, 9.936, 10.077], [6.647, 3.944, 10.042], [2.455, 9.086, 9.291], [1.441, 1.63, 7.42], [7.373, 2.01, 5.904], [2.531, 6.176, 7.435], [7.741, 3.559, 6.356], [5.068, 5.57, 7.714], [2.299, 7.861, 5.494], [6.284, 1.317, 8.176], [0.995, 1.993, 11.047], [1.235, 2.799, 9.666], [9.106, 8.934, 10.093], [3.808, 6.696, 11.934], [4.061, 4.774, 16.064], [8.574, 0.166, 7.446], [6.639, 0.423, 10.978], [7.752, 3.458, 8.011], [3.713, 0.384, 11.366], [6.997, 2.576, 9.142], [5.126, 6.122, 12.716], [3.5, 4.228, 14.624], [7.122, 0.737, 6.919], [2.515, 6.272, 5.817], [0.587, 4.054, 7.44], [2.443, 1.402, 11.5], [7.588, 1.546, 10.253], [3.358, 5.329, 9.86], [2.121, 0.061, 5.516], [1.067, 1.28, 5.851], [7.205, 1.178, 13.849], [4.037, 5.784, 5.34], [10.129, 0.573, 5.517], [0.365, 8.999, 12.132], [3.575, 5.255, 8.269], [0.416, 9.106, 6.941], [6.432, 5.481, 12.024], [7.108, 8.424, 6.52], [8.497, 8.547, 13.262], [5.492, 5.781, 6.154], [1.964, 9.177, 6.391], [6.638, 9.436, 10.278], [5.151, 1.097, 11.05], [1.657, 3.068, 8.157], [7.347, 8.009, 8.08], [-0.124, 4.708, 11.918], [7.482, 6.762, 10.172], [6.373, 9.893, 6.361], [2.326, 7.614, 9.955], [1.16, 5.691, 11.47], [10.388, 9.717, 10.729], [0.985, 2.749, 5.142], [1.237, 5.369, 5.269], [4.516, 4.95, 13.603], [6.233, 7.219, 5.888], [6.572, 4.59, 5.828], [0.334, 4.105, 5.839], [7.173, 0.27, 12.496], [7.468, 9.334, 19.443], [1.743, 7.852, 21.818], [-0.02, 2.918, 23.633], [3.492, 6.738, 22.105], [5.237, 5.332, 21.619], [0.052, 6.44, 20.013], [2.129, 2.742, 19.202], [6.996, 0.112, 23.57], [5.431, -0.12, 19.456], [3.488, 2.922, 23.632], [-0.014, 0.11, 23.576], [3.485, 1.487, 22.107], [1.666, 3.26, 16.547], [-0.008, 6.735, 22.112], [8.678, 5.581, 19.303], [6.983, 2.921, 23.629], [7.426, 4.979, 15.064], [0.138, 7.337, 14.662], [0.018, 1.29, 20.032], [9.783, 3.958, 19.368], [8.734, 4.071, 23.206], [5.77, 7.423, 13.565], [5.184, 6.593, 19.22], [1.73, 0.075, 21.621], [7.076, 2.209, 18.092], [8.244, 7.488, 15.776], [6.136, 4.874, 16.633], [1.734, 4.07, 23.206], [1.769, 0.528, 19.272], [5.235, 2.603, 21.811], [9.186, -0.154, 19.375], [3.484, 5.362, 23.573], [-0.018, 1.485, 22.104], [3.498, 8.17, 23.633], [7.173, 8.608, 17.494], [0.342, 9.244, 19.541], [5.237, 4.072, 23.2], [6.991, 8.171, 23.631], [5.242, 7.855, 21.81], [9.741, 0.749, 16.24], [4.832, 4.78, 18.452], [8.735, 5.331, 21.626], [1.545, 7.56, 19.098], [9.815, 2.952, 15.174], [8.745, 9.323, 23.202], [8.745, 7.853, 21.818], [5.273, 8.56, 18.646], [1.948, 5.371, 18.55], [5.712, 0.903, 14.478], [-0.004, 8.168, 23.639], [7.0, 6.497, 20.013], [3.153, 3.771, 17.778], [1.068, 4.264, 19.914], [6.987, 1.487, 22.1], [5.244, 9.32, 23.202], [8.917, 7.039, 17.943], [3.647, 0.769, 19.932], [5.239, 0.078, 21.619], [6.983, 5.364, 23.578], [6.991, 6.738, 22.106], [3.488, 0.112, 23.575], [1.733, 2.599, 21.821], [8.74, 0.078, 21.615], [1.728, 5.327, 21.623], [2.598, 9.246, 18.33], [4.176, 2.093, 17.468], [3.356, 7.017, 19.984], [6.176, 6.736, 17.327], [-0.014, 5.36, 23.583], [1.743, 9.321, 23.207], [6.815, 1.463, 19.93], [8.734, 2.605, 21.813], [8.995, 9.678, 17.281], [3.768, 2.646, 14.622], [2.044, 9.414, 16.382], [3.125, 8.276, 15.132], [6.24, 2.773, 16.257], [8.527, 3.897, 14.287], [7.436, 4.28, 18.109], [4.534, 9.382, 14.422], [0.903, 7.738, 17.141], [8.322, 0.643, 14.858], [10.181, 5.28, 16.331], [9.933, 7.015, 16.346], [6.337, 8.988, 15.468], [9.717, 4.914, 13.418], [6.253, 0.333, 17.625], [0.357, 9.964, 14.926], [1.024, 0.561, 17.291], [7.312, 7.973, 14.392], [1.936, 4.627, 14.306], [4.722, 1.713, 15.816], [10.226, 8.748, 13.753], [3.849, 9.98, 12.68], [3.691, 0.154, 15.781], [0.683, 4.144, 15.478]]}, "run_times": ["melt and quench of 2 cells with the learned potential PET-MAD, 64 runs (168 atoms): 2,061 to 5,232 s each on 4 vCPUs (AMD EPYC, Intel Xeon).", "r²SCAN relaxation, 128 runs (168 atoms): 105 to 713 s each on 16 vCPUs (AMD EPYC, Intel Xeon).", "HSE06 single point, 3 runs (168 atoms): 410 to 518 s each on 16 vCPUs (AMD EPYC)."]}